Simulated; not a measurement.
{"formula": "GeAs", "space_group": "R3m", "property": "plasma frequency and Fermi velocity", "method": {"name": "r²SCAN+rVV10", "program": "The DFT code and BoltzTraP2 26.3.1", "known_error": "In our tests on 28 metals, its plasma frequencies missed the measured ones by 13% in the median and were mostly too high, most of all in the magnets Fe and FeSn, at 1.7 and 2.6 times the measured."}, "notes": ["BoltzTraP2 interpolated the bands from 1572 irreducible k-points. The sums over the Fermi surface are at 300 K, without spin–orbit coupling. The plasma frequency is Drude's, unscreened. All electrons are taken to have one mean free path λ, which isn't calculated. Correlations that make electrons heavier are left out."], "caution": "Some of these results are doubtful; see the notes after them.", "values": {"plasma_frequency_eV": 0.51, "rms_fermi_velocity_1e5_m_per_s": 3.21, "resistivity_times_mean_free_path_1e-16_ohm_m2": 646, "lowest_plasma_frequency_eV": 0.41, "highest_plasma_frequency_eV": 0.67, "resistivity_times_mean_free_path_along_best_axis_1e-16_ohm_m2": 416, "resistivity_times_mean_free_path_along_worst_axis_1e-16_ohm_m2": 892}, "structure": {"cell": {"a": 3.765, "c": 23.579}, "sites": [["Ge", "3a", 0, 0, 0], ["Ge", "3a", 0, 0, 0.104], ["As", "3a", 0, 0, 0.2858], ["As", "3a", 0, 0, 0.485]], "relaxed_in": "r²SCAN+rVV10", "starting_structure": "a calculated one from the Alexandria database"}, "ground_state": {"method": "r²SCAN+rVV10", "program": "dft", "energy_above_hull_meV_per_atom": 20, "magnetic_order": "none"}, "notes_on_the_results": {"notes": ["The plasma frequency is 0.41 eV in the ab plane and 0.67 along c, with a root mean square of 0.51. On their own k-mesh, these sums have 0.023 states per eV and atom at the Fermi level.", "The resistivity times λ is 892 × 10⁻¹⁶ Ω m² in the ab plane and 416 along c, with a harmonic mean of 646.", "In this method it has few carriers, whose number rests on a slight overlap of the bands, so these figures are only rough.", "The remaining notes are on the crystal's structure and ground state.", "The crystal's relaxation began in space group Cm with 4 atoms in the primitive cell, and ended within 0.03 Å of the higher symmetry of space group R3m.", "The crystal lies 20 meV per atom above another structure of this formula, one from the Materials Project in space group C2/m.", "The ground state's bands, in r²SCAN+rVV10, touch or overlap only slightly, and that functional can close a real gap."]}, "run_times": {"this_property": ["r²SCAN+rVV10 single point with band energies, 5 runs (4 atoms, 512 k-points): from 11 s (bands at 88 k-points) to 25 s (bands at 320 k-points) on 4 vCPUs (AMD EPYC), summing to 92 s.", "r²SCAN+rVV10 single point with band energies, 2 runs (4 atoms, 512 k-points): 9 s (bands at 598 k-points) and 17 s (bands at 1,572 k-points) on 16 vCPUs (AMD EPYC).", "BoltzTraP2, band interpolation and Boltzmann transport, 4 runs (4 atoms, 2 bands): from 4 s (88 irreducible k-points) to 12 s (1,572 irreducible k-points) on 4 vCPUs (AMD EPYC), summing to 24 s.", "Together these used 15 vCPU-minutes."]}}